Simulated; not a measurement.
{"formula": "WP2", "space_group": "Cmc2_1", "property": "core-level binding energy in X-ray photoemission", "of": {"line": "W 4f7/2"}, "method": {"name": "HSE06 without the valence electrons' spin–orbit coupling, with a core electron lifted to the Fermi level on one atom in a supercell of 36 atoms, and the valence electrons relaxed (ΔSCF)", "program": "dft", "known_error": "In our tests without moments, this calculation in HSE06 put 15 measured lines of elements past Ti too low by 0.4 to 2.8 eV, so only differences between one element's crystals should be set against measurements."}, "notes": ["The energies are the calculation's own, with no measured line to set their scale. In the supercell, the DFT code's search for a lower state of the electrons was off. Satellites, vibrations and surfaces are left out.", "The remaining notes are on the crystal's structure and ground state.", "A real form can lie above another if it is made at high pressure or temperature. DFT can also misrank two forms, as r²SCAN puts rutile above anatase, and hcp Co above bcc."], "structure": {"cell": {"a": 3.184, "b": 11.17, "c": 4.99}, "sites": [["W", "4a", 0, 0.0934, 0], ["P", "4a", 0, 0.2994, 0.1986], ["P", "4a", 0, 0.4308, 0.8815]], "relaxed_in": "r²SCAN", "starting_structure": "a measured one from the Crystallography Open Database"}, "values": {"binding_energy_from_the_fermi_level_eV": 31.22, "counted_from": "the Fermi level"}, "ground_state": {"method": "r²SCAN", "program": "dft", "energy_above_hull_meV_per_atom": 15, "magnetic_order": "none"}, "notes_on_the_results": {"notes": ["The same calculation in plain r²SCAN gives 31.95 eV. Part of that difference is the core's own, and alike in all of the element's crystals.", "The remaining notes are on the crystal's structure and ground state.", "The crystal lies 15 meV per atom above another structure of this formula, one from our own calculations in space group P-6m2."]}, "run_times": {"this_property": ["HSE06 single point (6 atoms, 384 k-points): 26 s on 16 vCPUs (AMD EPYC).", "HSE06 ΔSCF core-level binding energy from a ground state and a spin-polarised core-hole run (36 atoms, 72 k-points): 19 min on 32 vCPUs (Intel Xeon).", "r²SCAN single point (6 atoms, 432 k-points): 15 s on 4 vCPUs (AMD EPYC).", "r²SCAN ΔSCF core-level binding energy from a ground state and a spin-polarised core-hole run (36 atoms, 72 k-points): 93 s on 16 vCPUs (AMD EPYC).", "Together these used 11 vCPU-hours."]}}